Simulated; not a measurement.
{"formula": "K3Re2NCl10", "space_group": "I4/mmm", "property": "Bader charges", "method": {"name": "r²SCAN+rVV10, with Bader's analysis of the density", "program": "our DFT code", "known_error": "In our tests on over 100 crystals, our DFT code's and VASP's mean charges of an element differed by 0.01 e in the median, and by about 0.3 e at most, in perchlorates, where our DFT code's match a calculation with all the electrons."}, "notes": ["Sites are numbered by element in the order of the structure's list, and are given only where an element's atoms differ by 0.05 e or more.", "A Bader charge is not an oxidation state: in a salt it's usually smaller, and in an alloy it also counts how the atoms share the space.", "Our own script averages the atoms' charges, and gives any maximum of the density on a bond between two like atoms of a non-metal or metalloid to those atoms.", "The values leave out spin–orbit coupling.", "The remaining notes are on the crystal's structure and ground state.", "Without a U, the gap in r²SCAN+rVV10 of a compound with moments on an open d shell can be several times too narrow.", "With spin–orbit coupling a gap in r²SCAN+rVV10 is usually too narrow, so it needn't be nearer the real one than the gap without.", "The magnetic orders were compared without spin–orbit coupling, which is strong on Re, and can change which is lowest.", "r²SCAN+rVV10 can choose the wrong magnetic order, or give one to a crystal that really has none."], "caution": "The crystal's structure or ground state is in some doubt; see the notes after the results.", "values": {"mean_charges_e": {"K": 0.89, "Re": 2.04, "N": -0.89, "Cl": -0.59}, "charges_of_unlike_sites_e": {"Cl1": -0.66, "Cl2": -0.57}, "mean_basin_volumes_Å3": {"K": 21.2, "Re": 12.4, "N": 13.9, "Cl": 29.9}}, "structure": {"cell": {"a": 6.912, "c": 17.307}, "sites": [["K", "2a", 0, 0, 0], ["K", "4d", 0, 0.5, 0.25], ["Re", "4e", 0, 0, 0.3964], ["N", "2b", 0, 0, 0.5], ["Cl", "4e", 0, 0, 0.2546], ["Cl", "16m", 0.2402, 0.2402, 0.3872]], "relaxed_in": "r²SCAN+rVV10", "starting_structure": "a calculated one, made by putting other elements into a structure from the Materials Project or the Crystallography Open Database and relaxing it with the learned potential PET-OMat"}, "ground_state": {"method": "r²SCAN+rVV10", "program": "our DFT code", "energy_above_hull_meV_per_atom": 2, "magnetic_order": "antiferromagnetic"}, "notes_on_the_results": {"notes": ["The basins leave out 3% of the cell, where the density is under 0.001 electrons per bohr³.", "The remaining notes are on the crystal's structure and ground state.", "The ground state's band edges weren't searched for again with spin–orbit coupling, so its gap with that may be too wide."]}, "run_times": {"this_property": ["Our DFT code, r²SCAN+rVV10 single point with Bader charges (32 atoms, 64 k-points, spin-polarised): 83 s on 16 vCPUs (Intel Xeon)."]}}